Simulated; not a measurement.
{"formula": "YPd4Au7", "space_group": "P-1", "property": "relaxed structure and formation energy", "method": {"name": "r²SCAN", "program": "dft", "known_error": "On alloys and other crystals with few anions or none in our tests, it missed measured formation enthalpies by 0.05 eV per atom and volumes by 1.5% on average. Its competing phases and elements may have used any of our builds. Put on one zero, their energies agreed within 0.13 meV per atom in nine of ten, but about one magnetic run in fifty ended in another state."}, "notes": ["A learned potential took the relaxation's first steps, and DFT finished it. No distortion of lower symmetry was looked for, except any that an order of spins or orbitals brings, so the crystal may be unstable against one.", "The values with spin–orbit coupling rest on a further run, with no atom moved. All the others leave it out.", "The hull is built from a list of measured and predicted phases of these elements, in the same method. Most of those were relaxed by a learned potential and then loosely by DFT, which in a few left the potential's cell as it was.", "In our tests the cohesive energies of 22 transition metals missed by 0.4 eV per atom on average, and a compound carries its elements' errors in proportion.", "The states at the Fermi level are averaged over about 0.1 eV.", "A label such as Pd1 counts that element's sites, in the structure's order.", "The formation energy is relative to hcp Y (ferromagnetic in r²SCAN, unlike the real metal; the moments lower that metal by about 40 meV per Y atom), fcc Pd (ferromagnetic in r²SCAN, unlike the real metal; the moments lower that metal by about 10 meV per Pd atom) and fcc Au.", "Our list of phases has no other structure of this formula, so none was compared."], "structure": {"cell": {"a": 5.838, "b": 6.41, "c": 6.498, "alpha": 72.51, "beta": 63.87, "gamma": 76.77}, "sites": [["Y", "1a", 0, 0, 0], ["Pd", "2i", 0.1644, 0.6749, 0.3368], ["Pd", "2i", 0.4162, 0.6646, 0.8331], ["Au", "1d", 0.5, 0, 0], ["Au", "2i", 0.0893, 0.3484, 0.1701], ["Au", "2i", 0.2539, 0.0011, 0.4939], ["Au", "2i", 0.3369, 0.3369, 0.6624]], "relaxed_in": "r²SCAN", "before_relaxation": {"source": "a calculated one from the Alexandria database", "space_group": "P-1", "cell": {"a": 5.868, "b": 6.488, "c": 6.574, "alpha": 72.54, "beta": 63.67, "gamma": 76.95}, "sites": [["Y", "1a", 0, 0, 0], ["Pd", "2i", 0.1644, 0.6734, 0.3359], ["Pd", "2i", 0.4162, 0.6641, 0.8336], ["Au", "1d", 0.5, 0, 0], ["Au", "2i", 0.0886, 0.3466, 0.1703], ["Au", "2i", 0.254, 0.0003, 0.4941], ["Au", "2i", 0.3365, 0.3373, 0.6622]]}}, "values": {"formation_energy_eV_per_atom": -0.335, "energy_above_hull_meV_per_atom": 33, "cohesive_energy_eV_per_atom": 4.04, "band_gap_eV": 0.0, "states_at_fermi_level_per_eV_per_atom": 0.32, "unenhanced_sommerfeld_coefficient_mJ_per_K2_per_mol_of_atoms": 0.76, "density_g_per_cm3": 15.19, "volume_Å3_per_atom": 17.24, "magnetic_order": "none", "formation_energy_with_spin_orbit_eV_per_atom": -0.339, "band_gap_with_spin_orbit_eV": 0.0, "states_at_fermi_level_with_spin_orbit_per_eV_per_atom": 0.33, "dimensions_of_bonding": 3, "is_polar": false, "nearest_neighbours_Å": {"Pd–Au": 2.82, "Au–Au": 2.84, "Y–Pd": 2.87}, "neighbours": {"Y": "4 Pd (2 at 2.87 and 2 at 2.90 Å) and 8 Au at 2.92 to 3.00 Å [cuboctahedron]", "Pd1 and Pd2": "8 Au at 2.82 to 2.98 Å, 1 Y at 2.87 to 2.90 Å and 3 Pd at 2.88 to 2.96 Å [cuboctahedron]", "Au1": "6 Au (2 at 2.88, 2 at 2.90 and 2 at 2.94 Å), 4 Pd (2 at 2.88 and 2 at 2.90 Å) and 2 Y at 2.92 Å [cuboctahedron]", "Au2": "5 Pd at 2.82 to 2.98 Å, 6 Au at 2.84 to 3.01 Å and 1 Y at 3.00 Å [cuboctahedron]", "Au3": "4 Pd at 2.82 to 2.91 Å, 7 Au at 2.87 to 3.01 Å and 1 Y at 2.95 Å [cuboctahedron]", "Au4": "6 Au at 2.84 to 2.98 Å, 5 Pd at 2.86 to 2.94 Å and 1 Y at 2.94 Å [cuboctahedron]"}, "lowest_mixture_of_other_formulas": [{"formula": "Pd3Au8", "space_group": "C2/m", "share_of_atoms": 0.423, "formation_energy_eV_per_atom": -0.099, "structure_is_from": "Alexandria"}, {"formula": "YPd2Au3", "space_group": "Imm2", "share_of_atoms": 0.423, "formation_energy_eV_per_atom": -0.63, "structure_is_by_analogy": true}, {"formula": "YPd6Au5", "space_group": "Cmmm", "share_of_atoms": 0.154, "formation_energy_eV_per_atom": -0.391, "structure_is_from": "OQMD"}], "energy_above_that_mixture_meV_per_atom": 33}, "notes_on_the_results": {"notes": ["The relaxed crystal is itself among the listed phases, one from Alexandria.", "No lower state came from starting with parallel spins."]}, "run_times": {"relaxation_and_ground_state": ["The learned potential PET-MAD, first guess at the structure, which DFT may not use (12 atoms): 12 s on 4 vCPUs (Intel Xeon).", "r²SCAN single point, 4 runs (12 atoms): from 16 s (48 k-points, spin-polarised) to 41 s (180 k-points, spin-polarised, light settings) on 4 vCPUs, summing to 2.0 min.", "r²SCAN single point (12 atoms, 504 k-points): 4 s on one H100 GPU.", "r²SCAN relaxation (12 atoms, 210 k-points, 5 steps): 65 s on 4 vCPUs (Intel Xeon 6975P-C).", "r²SCAN relaxation (12 atoms, 504 k-points, 4 steps): 60 s on 16 vCPUs (Intel Xeon).", "r²SCAN single point with band energies (12 atoms, 240 k-points, bands at 574 k-points): 2.4 min on 4 vCPUs (Intel Xeon 6975P-C).", "r²SCAN single point with density of states (12 atoms, 100 k-points, 800-point k-mesh for the density of states): 39 s on 4 vCPUs (Intel Xeon 6975P-C).", "r²SCAN+SOC single point with density of states (12 atoms, 100 k-points, 800-point k-mesh for the density of states): 91 s on 16 vCPUs (AMD EPYC).", "Together these used 66 vCPU-minutes and 4 s of an H100."]}}